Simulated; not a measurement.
{"defect": "a dangling bond on Si, backed by three O", "passivant": "H", "place": "3.8 Å into the amorphous SiO₂ from interface 1, Si(001) under SiO₂", "stack": "SiO₂ on Si(001) (model 4)", "series": ["one dangling bond's passivants (at H124, a dangling bond on Si, backed by three O) in a stack of SiO₂ on Si(001) (model 4), by the passivant", "H on the dangling bonds in a stack of SiO₂ on Si(001) (model 4)"], "model": "The clean cell has 280 atoms and is 11.5 × 11.5 Å in the plane. It repeats 18 Å of Si and 16 Å of amorphous SiO₂, with no vacuum. In the plane the Si has r²SCAN's lattice constant (a = 5.444 Å). The film is one small, fully bonded network of about 2.2 g/cm³, which stands in for the glass. The channel's atoms with one, two and three bonds to O number 1, 5 and 6 at interface 1, and 3, 2 and 6 at interface 2. The cell is one of 48 networks that were annealed by switching bonds under a model of springs, with six H atoms on chosen sorts of site. The learned potential PET-MAD relaxed the lowest, and r²SCAN chose among eight for a low energy, a clean gap, a small field in the channel and a usual density. The cell was aged until 47 anneals and pushes with PET-MAD proposed nothing that r²SCAN put 0.01 eV lower. r²SCAN then relaxed its atoms and its period. A real interface has many local structures, and this is only one.", "method": "Plane-wave PAW DFT in our DFT code, with waves that fade out about a cutoff of 510 eV and end at 561, the one k-point (¼, ¼, ¼) and 0.01 eV of Gaussian smearing. The meta-GGA r²SCAN and the screened hybrid HSE06 each relaxed all the atoms, at a fixed lattice. The learned potential PET-MAD, which knows no charge, relaxed 12 starts of the bare defect and 13 with the passivant, and proposed their forms. Rough neutral single points, and then the relaxed states' orbitals, suggested which charges could be stable with the Fermi level between about -1.6 and 2.7 eV on HSE06's scale below. No charge past ±4 was tried, nor past ±2 in a cell that differs from the clean one only by an O atom or an added H. r²SCAN relaxed the likeliest forms, and any that were built by rule, with the charge +1, 0 or −1 when bare and 0 with the passivant. In each charge that the passivated one held, it also relaxed any new form among the lowest two that another learned potential found from those forms and 32 or more distortions. HSE06 relaxed the lowest of them, and further starts. Each charge's lowest state was then solved again with a free spin and a search for lower electronic states. A charge counts only if it stays at the defect, and its periodic images are removed by this study's own solution of Komsa and Pasquarello's model for layered dielectrics. The single points are only of the charges that HSE06 holds. So small a cell can't show a shallow level. A layer's band edges are calculated apart, in the same functional on a k-mesh, and lined up by the potential at its inner atoms. They are the bulk material's, and lack a thin layer's confinement, though a monolayer's are those of the lone sheet. A crystal's have r²SCAN's shift from spin–orbit coupling, which nothing else has, and a glass's lie in the tails of its bands. No energy has vibrations or temperature.", "known_errors": "Against 10 measured activation energies of H₂'s reaction with dangling bonds and of the H's loss, with zero-point terms, HSE06 was 0.35 eV off on average (16% of their size). That missed our marks, but beat predicting no change between like cases. The others' mean misses were: HISS 0.36 eV (17%), r²SCAN 0.39 eV (18%). At the Si and Ge of a channel, its barriers counted from H₂ in the gas were on average 0.33 eV too low (21%), and its energies to free an H atom 0.48 eV too high (18%). Some of the measured barriers count from H₂ dissolved in the oxide, which could move that first error by 0.1 eV (6%) either way. Those are all in Si, SiGe, SiC or SiO₂, and no other material's, passivant's or step's energy was checked. r²SCAN's anharmonic X–H stretches were on average 2.6% from 12 measured ones, some of them on free surfaces. That failed our check, as it did no better between like cases than predicting no change. Against 10 measured levels of dangling bonds at Si and SiC under SiO₂, HSE06 was 0.58 eV off on average (28% of the gap). That failed our check, as it did no better between like cases than predicting no change. On Si its +1/0 levels were on average 0.31 eV too low (28%), and its 0/−1 levels 0.13 eV too high (12%). On SiC those of a C adatom over a second-layer C, which may not be the measured centre, were 2.01 eV too high (62%). Against 46 measured levels of main-group defects in bulk crystals, placed in the middle of such stacks' channels, HSE06 gave a value for 43, and was 0.13 eV off on average (7% of the gap). That missed our marks, but beat predicting no change between like cases. Against 24 measured levels of transition metals placed likewise, HSE06 was 0.18 eV off on average (13% of the gap). That passed our check. Against 9 measured levels in insulators, which are less surely assigned, HSE06 gave a value for 7, and was 0.54 eV off on average (8% of the insulator's calculated gap), mostly too low. That missed our marks, but beat predicting no change between like cases. Against 36 measured valence offsets at insulators, HSE06 was 0.73 eV off on average (36% of their size), mostly too low. That missed our marks, but beat predicting no change between like cases. HSE06's isotropic hyperfine couplings were a median of 22% from 9 measured ones. That missed our marks, but beat predicting no change between like cases. This stack's HSE06 barrier for holes from Si into amorphous SiO₂, as a mean over its interfaces, is 0.81 eV (18%) under the median of 4 laboratories' measurements. This stack's HSE06 barrier for electrons from the valence edge of Si into amorphous SiO₂, as a mean over its interfaces, is 0.43 eV (10%) under the median of 2 laboratories' measurements. A 4×4 k-mesh moved r²SCAN's formation energies of seven defects by up to 0.03 eV (about 1%) in a stack on Si that is 12 Å wide, and a Si vacancy's by 0.18 eV (about 5%) in one of 11 Å. The search for forms had one round unless the method says two, and it can miss a lower one, above all in a glass. After one round, a harder search put some charge over 0.1 eV lower in r²SCAN in 18 of 70 random defects, by 0.55 eV on average (19% of those formation energies) and up to 1.3. After two, a third round did so in 8 of 50 others, by 0.47 eV on average (23% of those formation energies) and up to 1.0. A state with fewer than two unpaired electrons had our DFT code's light search for lower electronic states, and its standard one lowered none of 180 such states. In 139 defects, VASP's r²SCAN levels on the same structures differed by 0.02 eV on average (0.8% of the first layer's HSE06 gap). In 73 cases drawn at random, a wider search from another seed found a passivated form over 0.1 eV lower in r²SCAN for 21, by up to 3.44 eV (74% of its binding energy). In 69 cases, VASP's r²SCAN binding energy on the same structures differed by 0.03 eV on average (0.5%).", "notes": ["The passivated site is the clean stack's own, which was built round this H.", "In each charge the search preferred forms in which the passivant stays as a cap on that atom. One with other bonds can be lower.", "The lone interstitial: In HSE06's charge +1 it brings the new bond O129–H281.", "Bare: The defect may have further levels in its own layer's wider gap, since a charge whose orbital lies in the bands of Si can't be kept on it here.", "Bare: At a level outside the gap of Si, one of the two charges would in time give its carrier to those bands. It stays at the defect here, since this thin cell's gap is wider or its own atoms hold it.", "With the passivant: No other charge was run, as no form had an orbital at the defect that could take one in that range. This cell can't show a shallow level.", "With the passivant: The defect may have further levels in its own layer's wider gap, since a charge whose orbital lies in the bands of Si can't be kept on it here."], "conventions": "Edges, levels and orbitals count from each functional's own valence edge of Si, where that layer comes nearest to the bare defect, though a lone interstitial inside that layer counts from the edge at its own place. A built-in field makes that edge vary with depth, which moves any energy that changes the charge. A binding energy is what it takes to remove the passivant, and a reaction energy is negative where passivation gives energy off. An energy at an edge or at mid-gap has the Fermi level there in Si, and each defect in its lowest held charge. Atoms keep their numbers in the clean stack, added ones follow those, and z runs across the layers. Each near atom is at its periodic image nearest the defect, so a bond may cross the cell's edge. An IAO charge is an atom's charge in our DFT code's intrinsic atomic orbitals.", "band_edges_eV": {"HSE06": {"Si": {"valence": 0.0, "conduction": 1.13}, "amorphous SiO₂": {"valence": -3.49, "conduction": 3.98}}, "HISS": {"Si": {"valence": 0.0, "conduction": 1.41}, "amorphous SiO₂": {"valence": -3.97, "conduction": 4.58}}, "TASK": {"Si": {"valence": 0.0, "conduction": 1.0}, "amorphous SiO₂": {"valence": -3.32, "conduction": 5.17}}, "r²SCAN": {"Si": {"valence": 0.0, "conduction": 0.76}, "amorphous SiO₂": {"valence": -2.89, "conduction": 3.47}}, "G₀W₀ from HSE06, in the bulk crystal, on HSE06's scale, with no like correction to the defect's levels": {"known_error": "G₀W₀'s edges aren't shown to be better than the hybrids'. It has no vertex terms or vibrations, its gap of Si is 1.41 eV, or 26% over the 1.12 measured at room temperature, and a start from r²SCAN made seven crystals' gaps 6 to 15% narrower.", "Si": {"valence": -0.55, "conduction": 0.86}}}, "binding_energy_eV": {"against a free H atom": {"with both in charge 0": {"HSE06": 4.27, "HISS": 4.34, "r²SCAN": 4.27}, "at the valence edge": {"HSE06": 3.01, "HISS": 2.89, "r²SCAN": 3.42}, "at mid-gap": {"HSE06": 3.57, "HISS": 3.59, "r²SCAN": 3.8}, "at the conduction edge": {"HSE06": 4.13, "HISS": 4.3, "r²SCAN": 4.18}}, "against interstitial H, as found at one place 4.5 Å into the amorphous SiO₂": {"at the valence edge, where HSE06 gives that the charge +1": {"HSE06": 1.15, "r²SCAN": 1.84}, "at mid-gap, where HSE06 gives that the charge +1": {"HSE06": 2.27, "r²SCAN": 2.59}, "at the conduction edge, where HSE06 gives that the charge +1": {"HSE06": 3.4, "r²SCAN": 3.35}}}, "reaction_energy_at_mid-gap_eV": {"exchanging atoms with H₂ molecules": {"HSE06": -1.31, "HISS": -1.33, "r²SCAN": -1.47}}, "effect on the gap of Si": {"bare, it has the charge +1 across the gap, as a fixed charge or an ionised donor; with the passivant, it is neutral across the gap": ["HSE06", "HISS", "r²SCAN"]}, "lowest_held_charges_as_the_Fermi_level_rises_through_that_gap": {"bare": {"HSE06": ["+1"], "HISS": ["+1"], "TASK": ["+1", "0"], "r²SCAN": ["+1"]}, "passivated": {"HSE06": ["0"], "HISS": ["0"], "r²SCAN": ["0"]}}, "charge_transition_levels_eV": {"bare": {"+1/0": {"HSE06": 1.26, "HISS": 1.44, "TASK": 0.74, "r²SCAN": 0.85}, "0/−1": {"HSE06": 2.09, "HISS": 2.53, "TASK": 2.01}}, "passivated": "No deep level was found."}, "agreement_of_the_functionals": {"spread_of_the_binding_energy_at_mid-gap": "0.23 eV, or 6% of HSE06's binding energy", "all_give_the_reaction_with_the_elements_one_sign": true, "all_give_one_effect_on_the_gap": true}, "bare_at_mid-gap_in_HSE06": [{"charge": "+1", "net_spin_moment_mu_B": 0, "atoms": [{"atom": "Si123", "bonds_angstrom": {"O270": 1.589, "O197": 1.599, "O191": 1.638, "O190": 1.75}, "bond_angles_degrees": [85.8, 103.6, 111.5, 114.6, 115.1, 121.0], "iao_charge": 1.85, "iao_charge_in_the_clean_stack": 1.55}], "new_bonds_angstrom": {"Si123–O190": 1.75}, "largest_move_of_a_host_atom_angstrom": {"within 5 Å": 0.91, "beyond": 0.33}, "included_correction_for_periodic_images_eV": 0.11}], "passivated_in_HSE06": [{"charge": "0", "net_spin_moment_mu_B": 0, "atoms": [{"atom": "Si123", "bonds_angstrom": {"H124": 1.461, "O197": 1.631, "O191": 1.638, "O270": 1.656}, "bond_angles_degrees": [107.2, 107.7, 108.8, 111.0, 111.1, 111.1], "iao_charge": 1.55, "iao_charge_in_the_clean_stack": 1.55}, {"atom": "H124", "bonds_angstrom": {"Si123": 1.461}, "iao_charge": -0.15, "iao_charge_in_the_clean_stack": -0.15}], "distances_across_the_defect_angstrom": {"Si123–H124": 1.46}, "largest_move_of_a_host_atom_angstrom": {"within 5 Å": 0.0, "beyond": 0.01}, "included_correction_for_periodic_images_eV": 0.0, "near_atoms_angstrom": {"Si123": [-0.68, 0.19, -0.18], "H124": [0.68, -0.19, 0.18], "O191": [-1.56, -1.18, -0.28], "O197": [-1.27, 1.19, 0.96], "O270": [-0.7, 1.01, -1.62], "O245": [1.73, 1.67, -1.7], "Si141": [0.27, 2.23, -2.09], "Si5": [-2.92, -1.57, -1.08], "Si110": [-2.39, 2.34, 1.15], "O188": [1.02, -0.76, 3.42], "O209": [3.71, 0.7, -0.26], "O190": [-3.4, -0.13, -1.66], "O264": [-0.18, 3.56, -1.31], "Si131": [3.25, 1.85, -1.31], "O252": [2.87, -1.98, 1.92], "O243": [-3.31, 2.25, -0.21], "O125": [0.91, 1.83, 3.46], "Si3": [1.82, -2.13, 3.13], "Si7": [-4.16, 1.17, -1.09]}}], "hydrogen's_vibrations_in_r²SCAN": {"charge": "0", "stretches_with_only_that_bond's_atoms_moving_per_cm": [{"bond": "Si123–H124", "length_angstrom": 1.461, "with_H": {"harmonic": 2338, "anharmonic_fundamental": 2273}, "with_D": {"harmonic": 1682, "anharmonic_fundamental": 1648}}], "harmonic_modes_of_its_H_with_all_other_atoms_held_per_cm": [823, 853, 2300], "their_zero_point_energy_eV": {"H": 0.247, "D": 0.174}}, "run_times": ["r²SCAN relaxation in our DFT code, 36 runs (279 to 281 atoms): 58 to 1,765 s each on 16 vCPUs (AMD EPYC, AMD EPYC 9755, Intel Xeon).", "search of the defect's forms with the learned potential PET-MAD, 4 runs (279 to 281 atoms): 216 to 679 s each on 16 vCPUs (AMD EPYC).", "r²SCAN single point with a search for lower states in our DFT code, 7 runs (279 to 281 atoms): 129 to 295 s each on 16 vCPUs (AMD EPYC, Intel Xeon).", "r²SCAN rough single points on the proposed forms in our DFT code, 10 runs (279 to 281 atoms): 23 to 294 s each on 16 vCPUs (AMD EPYC, AMD EPYC 9755, Intel Xeon, Intel Xeon 6975P-C).", "HSE06 relaxation in our DFT code, 6 runs (279 to 281 atoms): 356 to 778 s each on 16 vCPUs (AMD EPYC, AMD EPYC 9R45, Intel Xeon).", "HSE06 single point with a search for lower states in our DFT code (280 atoms): 40 s on one H100.", "HSE06 relaxation in our DFT code, 2 runs (279 to 281 atoms): 261 to 2,543 s each on 32 vCPUs (AMD EPYC, Intel Xeon).", "HSE06 relaxation in our DFT code (279 atoms): 38 s on one H200.", "HSE06 single point with a search for lower states in our DFT code, 3 runs (279 atoms): 38 to 116 s each on one H200.", "HISS single point with a search for lower states in our DFT code, 4 runs (279 to 280 atoms): 52 to 129 s each on one H200.", "TASK single point with a search for lower states in our DFT code, 4 runs (279 to 280 atoms): 126 to 1,283 s each on 16 vCPUs (AMD EPYC).", "relaxations with a learned potential, and not DFT, 7 runs (280 to 281 atoms): 4 to 19 s each on one shared H100.", "HSE06 single point with a search for lower states in our DFT code, 4 runs (280 to 281 atoms): 786 to 3,395 s each on 32 vCPUs (AMD EPYC, Intel Xeon).", "HISS single point with a search for lower states in our DFT code (280 atoms): 702 s on 32 vCPUs (Intel Xeon).", "r²SCAN displacements of hydrogen in our DFT code (280 atoms): 961 s on 16 vCPUs (Intel Xeon)."]}